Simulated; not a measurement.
{"formula": "Tl4P2O7", "space_group": "C2/c", "property": "electric field gradients and quadrupole couplings", "method": {"name": "r²SCAN", "program": "dft", "known_error": "In our tests on 74 crystals, 83 quadrupole couplings of various elements lay typically 10% from the measured ones, and within 25% four times in five, though small ones can be far off."}, "notes": ["The gradients are for atoms at rest. Vzz is the tensor's principal value of largest size. A coupling is the size of eQVzz/h, for the isotope's tabulated quadrupole moment Q (Stone, IAEA, INDC(NDS)-0833, 2021). A site's number counts its element's sites in the structure's order.", "Spin–orbit coupling is left out, which can move the gradients at and beside Tl. In our tests it moved some heavy elements' by next to nothing, and Bi's in Bi₂Se₃ by over half.", "We haven't compared a gradient at Tl1 and Tl2 with measurement, so the known error doesn't cover it.", "The remaining notes are on the crystal's structure and ground state.", "The gap in r²SCAN is typically 20 to 30% too narrow, by our tests.", "With spin–orbit coupling a gap in r²SCAN is usually too narrow, so it needn't be nearer the real one than the gap without."], "structure": {"cell": {"a": 11.782, "b": 8.583, "c": 10.822, "beta": 113.67}, "sites": [["Tl", "8f", 0.0066, 0.2611, 0.0507], ["Tl", "8f", 0.1801, 0.0438, 0.8094], ["P", "8f", 0.1313, 0.4494, 0.8402], ["O", "4e", 0, 0.637, 0.25], ["O", "8f", 0.1222, 0.4822, 0.9754], ["O", "8f", 0.1394, 0.4015, 0.2678], ["O", "8f", 0.2306, 0.3324, 0.8504]], "relaxed_in": "r²SCAN", "starting_structure": "a calculated one from the Open Quantum Materials Database"}, "values": {"sites": {"Tl1": {"Vzz_1e21_V_per_m2": -16.0, "asymmetry": 0.29}, "Tl2": {"Vzz_1e21_V_per_m2": -15.7, "asymmetry": 0.34}, "P": {"Vzz_1e21_V_per_m2": 6.22, "asymmetry": 0.19}, "O1": {"Vzz_1e21_V_per_m2": 12.2, "asymmetry": 0.6, "Vzz_axis": "at 27° to its shortest bond (to P)", "isotope": "17O", "quadrupole_coupling_size_MHz": 7.54, "highest_NQR_line_MHz": 2.13}, "O2": {"Vzz_1e21_V_per_m2": 7.52, "asymmetry": 0.09, "Vzz_axis": "towards a neighbouring P", "isotope": "17O", "quadrupole_coupling_size_MHz": 4.65, "highest_NQR_line_MHz": 1.39}, "O3": {"Vzz_1e21_V_per_m2": 7.95, "asymmetry": 0.23, "Vzz_axis": "towards a neighbouring P", "isotope": "17O", "quadrupole_coupling_size_MHz": 4.92, "highest_NQR_line_MHz": 1.46}, "O4": {"Vzz_1e21_V_per_m2": 7.74, "asymmetry": 0.35, "Vzz_axis": "towards a neighbouring P", "isotope": "17O", "quadrupole_coupling_size_MHz": 4.79, "highest_NQR_line_MHz": 1.4}}}, "ground_state": {"method": "r²SCAN", "program": "dft", "energy_above_hull_meV_per_atom": 0, "magnetic_order": "none"}, "notes_on_the_results": {"notes": ["By Löwdin's projections, O1's p orbital along the axis of Vzz holds 1.48 electrons, and the two across it 1.79 each on average; O3's p orbital along the axis of Vzz holds 1.54 electrons, and the two across it 1.76 each on average; O4's p orbital along the axis of Vzz holds 1.55 electrons, and the two across it 1.75 each on average. These counts move charge from anions to cations, so they compare only between sites with like neighbours, and to about 0.03 electron. In our tests such counts followed large changes of a gradient, but not always those of about 10%."]}, "run_times": {"this_property": ["r²SCAN single point with electric field gradients (26 atoms, 75 k-points): 14 s on 16 vCPUs (Intel Xeon).", "r²SCAN single point (26 atoms, 75 k-points): 21 s on 16 vCPUs (Intel Xeon).", "Together these used 9.3 vCPU-minutes."]}}